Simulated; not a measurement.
{"property": "the formation energy and dipole of a step, from a vicinal face", "crystal": "bcc W", "terrace": "(211)", "step": "the step along [-111]", "vicinal_face": "(523)", "PBEsol_sizes_ang": {"terraces' width": 11.16, "step's period": 2.73, "step's height": 1.29}, "series": ["The step along [-111] on W(211), by the terraces' width", "The step along [-111] between (211) terraces, on the (523) faces of bcc crystals, by the crystal"], "method": "Plane-wave PAW DFT in VASP 6.6.1, in r²SCAN+rVV10, PBEsol, RPBE and LDA, with the dataset W_sv (made for PBE), a cutoff of 400 eV and 0.3 eV of first-order Methfessel–Paxton smearing, from which the energies are extrapolated to none. In rVV10, b is 11.95. PBEsol relaxed the atoms, keeping their symmetry, until no force passed 0.008 eV/Å, with rough real-space projectors and 26 k-points in the whole zone. Each method's energy is a single point on that structure, stretched to the method's own bulk lattice, on 124 k-points in PBEsol and as dense a mesh in the others. Each slab's energy includes a small correction for the truncation of its Ewald sum. The runs have no spin. There is no spin–orbit, zero-point or thermal term. No reconstruction was tried, though some real faces and edges have one.", "definitions": "A vicinal face is a regular staircase of terraces and steps, each one layer high. The step's energy is the face's energy less that of its terraces, for each period or length of step, so it includes the steps' interaction at this spacing. The terraces' part is read from a straight line through the energies of relaxed flat slabs of 6 to 20 layers, whose single points have 910 k-points, at as many W atoms for the area projected on the terrace. That fit, and the mean that gives the terrace's work function, weight the thicker slabs more. The dipole is the fall in the work function from the flat terrace's, times the face's area for each period of step and the vacuum's permittivity, and is positive with its positive end outward. Each slab was cut from the bulk crystal with a centre of inversion, so that its two faces are alike, and no atom is held. Lengths are in Å, and atoms are listed from the outermost in. Neighbours are those within 3.28 Å as cut. An atom's move and the mean change in its distances to them are from the slab as cut. Its d centre is the mean energy of its filled d states, relative to the Fermi level.", "known_errors": "This method missed our check against 13 measured step energies, some of which are free energies at high temperature. r²SCAN+rVV10's median error was 17% (PBEsol 11%, LDA 14%, RPBE 41%), within our mark of 20%, but only 61% of clearly different pairs came in the right order, where we asked for 80%. Its eight values on Cu, Ag, Pt and Pb were all within 20%, and two on TiN(100) within 31%. On Nb(110) it was five times the measured value, whose surface probably held oxygen. Its dipoles were 28% under the measured one on Cu(111), and 76% under on Pt(111). In PBEsol tests, steps' energies on Cu(111), Cu(100), Ru(0001), Mo(110) and Ir(111) stayed within ±1.5% in slabs 16 to 24 Å thick. Al's were up to 17% higher at 18 Å than at 24 Å with a denser k-mesh and wider smearing, and their dipoles were up to 3.5 times as large, or of the other sign. From 24 to 36 Å, four of Al's then stayed within ±3%, though their dipoles still moved by 10 to 28%. One on Ir(110) varied by ±9% from 18 to 30 Å, one on Pb(100) by ±10% from 18 to 24 Å, and one on Pb(111) by ±13% from 18 to 36 Å. On wide terraces of Cu and Ag, a k-mesh 1.7 times as dense each way moved them by 1 to 3%. Relaxing in each method moved those on Cu, Ru, Mo and TiN(100) by at most 0.5%. None of 13 steps found a lower structure when shaken in a cell twice as long.", "step_energy_meV_per_period": {"r²SCAN+rVV10": 202, "PBEsol": 177, "RPBE": 169, "LDA": 182}, "step_energy_meV_per_ang": {"r²SCAN+rVV10": 73.6, "PBEsol": 64.7, "RPBE": 61.0, "LDA": 66.7}, "agreement": "The methods agree on its sign, and their range is 18% of their mean.", "changes_in_PBEsol's_energy_per_period_in_numerical_checks": {"a slab about 13 Å thick in place of 18": "+34 meV (19%)", "a k-mesh about 1.25 times as coarse each way": "+10 meV (5%)", "the two flat slabs of the nearest thicknesses in place of the line through all": "-6 meV (3%)"}, "trial_with_spin": "In r²SCAN+rVV10, on the relaxation's k-mesh and begun with 1 μB on each transition-metal atom, the thinner slab kept no moment over 0.05 μB.", "vicinal_face's_surface_energy_J_per_m2": {"r²SCAN+rVV10": 4.171, "PBEsol": 3.877, "RPBE": 3.354, "LDA": 3.934}, "vicinal_face's_work_function_eV": {"r²SCAN+rVV10": 4.49, "PBEsol": 4.46, "RPBE": 4.23, "LDA": 4.65}, "step_dipole_debye_per_period": {"r²SCAN+rVV10": -0.031, "PBEsol": -0.034, "RPBE": -0.036, "LDA": -0.034}, "change_in_PBEsol's_dipole_on_the_thinner_slab": "-0.012 debye (36%)", "in_PBEsol": {"missing_neighbours_per_period_beyond_the_terraces'": 0.0, "estimate_from_the_terrace's_energy_and_square_roots_of_neighbour_counts_meV_per_period": -39, "fall_in_the_step's_energy_by_relaxation_meV_per_period": -81, "slab": {"face": "(523)", "atoms": {"W": 35}, "thickness_in_the_terrace's_layers": 14.0, "cell_ang": [[2.734, 0.0, 0.0], [0.911, 11.234, 0.0], [0.0, 0.0, 29.4]], "upper_face's_atoms_that_lack_neighbours": ["W at 2.66 8.01 23.21; 8 neighbours; moved by -0.07 +0.03 -0.19; bonds -2.6%; d centre -2.23 eV", "W at 2.67 3.58 22.73; 8 neighbours; moved by -0.07 +0.03 -0.16; bonds -2.7%; d centre -2.22 eV", "W at 0.86 10.35 22.29; 10 neighbours; moved by -0.05 +0.00 -0.09; bonds -1.7%; d centre -2.48 eV", "W at 0.89 5.91 21.88; 12 neighbours; moved by -0.02 +0.00 +0.01; bonds -0.9%; d centre -2.72 eV", "W at 0.95 1.47 21.41; 12 neighbours; moved by +0.03 -0.01 +0.05; bonds -0.5%; d centre -2.65 eV"]}}, "terrace's_surface_energy_J_per_m2": {"r²SCAN+rVV10": 4.093, "PBEsol": 3.81, "RPBE": 3.29, "LDA": 3.864}, "terrace's_work_function_eV": {"r²SCAN+rVV10": 4.45, "PBEsol": 4.42, "RPBE": 4.19, "LDA": 4.61}, "bulk_lattices_ang": {"r²SCAN+rVV10": {"a": 3.168}, "PBEsol": {"a": 3.156}, "RPBE": {"a": 3.198}, "LDA": {"a": 3.142}}, "doubts": ["Some of these results are doubtful; see the notes after them."], "notes_on_the_results": {"doubts": ["A numerical check moves PBEsol's 177 meV by 34 meV, so the values may be off by about as much.", "The thinner slab moves PBEsol's dipole of -0.034 debye by 0.012, so the dipoles are only rough."]}, "run_times": ["r²SCAN+rVV10 fit of a bulk lattice, in VASP (1 atoms): 93 s on 16 vCPUs (AMD EPYC).", "PBEsol fit of a bulk lattice, in VASP (1 atoms): 35 s on 16 vCPUs (AMD EPYC).", "RPBE fit of a bulk lattice, in VASP (1 atoms): 32 s on 16 vCPUs (AMD EPYC).", "LDA fit of a bulk lattice, in VASP (1 atoms): 31 s on 16 vCPUs (AMD EPYC).", "PBEsol relaxation of a slab, in VASP (35 atoms): 817 s on 32 vCPUs (Intel Xeon).", "r²SCAN+rVV10 single point of a slab, in VASP (35 atoms): 2,882 s on 32 vCPUs (AMD EPYC).", "PBEsol relaxation of a slab, in VASP, 16 runs (6 to 25 atoms): 244 to 3,998 s each on 16 vCPUs (AMD EPYC, Intel Xeon).", "r²SCAN+rVV10 single point of a slab, in VASP, 16 runs (6 to 25 atoms): 599 to 5,582 s each on 16 vCPUs (AMD EPYC).", "PBEsol single point of a slab, in VASP, 2 runs (35 atoms): 1,064 to 1,794 s each on 32 vCPUs (AMD EPYC).", "PBEsol single point of a slab, in VASP, 16 runs (6 to 25 atoms): 238 to 2,689 s each on 16 vCPUs (AMD EPYC).", "RPBE single point of a slab, in VASP (35 atoms): 1,958 s on 32 vCPUs (AMD EPYC).", "RPBE single point of a slab, in VASP, 15 runs (6 to 20 atoms): 147 to 3,346 s each on 16 vCPUs (AMD EPYC, Intel Xeon).", "LDA single point of a slab, in VASP (35 atoms): 1,231 s on 32 vCPUs (Intel Xeon).", "LDA single point of a slab, in VASP, 19 runs (6 to 20 atoms): 195 to 3,162 s each on 16 vCPUs (AMD EPYC, Intel Xeon)."]}